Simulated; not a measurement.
{"material": "amorphous Hf₅₃Al₄₇ oxide", "family": "amorphous high-κ oxides", "design": {"base": "Hf", "second": "Al", "second_percent": 47, "third": null, "third_percent": 0, "fourth": null, "fourth_percent": 0, "nitrogen": 0}, "nominal_atomic_percent": {"Al": 17.0, "Hf": 19.17, "O": 63.83}, "method": "The learned potential PET-MAD-S 1.6 cooled 6 melts of about 100 atoms (starting temperature 4100 to 4400 K) at 90 to 98 K/ps, with its pressure corrected to DFT's, to 45% of their starting temperature, and then to 300 K in a few ps. r²SCAN+rVV10 then relaxed each glass's atoms and volume at 0 K. Springs kept the hot anions from pairing. So fast a quench leaves more disorder than a real glass has, and the composition may really crystallise or unmix. VASP then calculated the cells in r²SCAN+rVV10 at one k-point, without spin. A cell counts as relaxed if no force is over 0.15 eV/Å. A learned potential proposes how the ions follow a strain or a field, and directions in which it slides are pinned. That can leave one cell's modulus a fifth too high. The moduli are Voigt's averages, an upper bound. Neighbours are counted within 1.32 times the cation's usual distance to its three nearest anions, and their means are over the cations. The mean bond length averages each kind of bond's median. The formation energy is from the elements' crystals and molecules, whose runs had their own cutoff and k-meshes, with no correction. The electrons' responses are plain r²SCAN's. The spectrum is of independent electrons on a finer mesh, with the empty bands raised by HSE06's shift. Tauc's line is fitted where α is 30,000 to 200,000 per cm, and no gap is given where it ends well below the cells' lowest transitions. The index is at 633 nm, from ε∞ in a finite field, with that spectrum's dispersion.", "check_against_measurements": {"summary": "Against measurements on dense films and bulk glasses of oxides and oxynitrides, this method's mean error, and its root-mean-square error in a change, were: density 1% low and 5% (45 cases); Young's modulus 18% low and 21% (29 cases); index 1% high and 3% (34 cases); dielectric constant κ 3% low and 37% (76 cases); Tauc gap 13% low and 23% (31 cases, and 1 with no value). Over amorphous materials of all sorts, they were 1% high and 2% for 50 bond lengths, and 1% high and 13% for 53 coordination numbers. No formation energy or thermal conductivity was compared.", "properties": {"density": {"bar": "met", "least_change_taken_as_resolved": "12%"}, "Young's modulus": {"bar": "missed, with an error in a change of 21% (23% among films), against a bar of 11% and 64% for predicting no change", "least_change_taken_as_resolved": "26%"}, "refractive index": {"bar": "missed, with an error in a change of 4.1% among films, against a bar of 3.5% and 19% for predicting no change", "least_change_taken_as_resolved": "7%"}, "dielectric constant κ": {"bar": "missed, with an error in a change of 37% (45% among films), against a bar of 15% and 90% for predicting no change", "least_change_taken_as_resolved": "57%"}, "Tauc gap": {"bar": "missed, with an error in a change of 23%, against a bar of 9% and 39% for predicting no change", "least_change_taken_as_resolved": "26%"}, "mean bond length": {"bar": "missed, with an error in a change of 2.7% among films, against a bar of 2% and 22% for predicting no change", "least_change_taken_as_resolved": "4%"}, "mean coordination number": {"bar": "missed, with an error in a change of 13% (15% among films), against a bar of 10% and 69% for predicting no change", "least_change_taken_as_resolved": "17%"}}}, "density_g_per_cm3": {"mean": 7.025, "standard_error": 0.102, "cells": 6}, "youngs_modulus_gpa": {"mean": 153.227, "standard_error": 5.892, "cells": 6}, "refractive_index": {"mean": 1.919, "standard_error": 0.014, "cells": 4}, "static_dielectric_constant": {"mean": 15.006, "standard_error": 1.123, "cells": 4}, "tauc_gap_ev": {"mean": 5.821, "standard_error": 0.05, "cells": 4}, "mean_coordination": {"mean": 5.593, "standard_error": 0.075, "cells": 6}, "mean_bond_length_angstrom": {"mean": 1.99, "standard_error": 0.005, "cells": 6}, "formation_energy_ev_per_atom": {"mean": -3.504, "standard_error": 0.005, "cells": 6}, "reuss_lower_bound_on_youngs_modulus_gpa": 131.249, "neighbours": {"Al": {"O": {"number": 4.696, "median_distance_angstrom": 1.81}}, "Hf": {"O": {"number": 6.395, "median_distance_angstrom": 2.108}}, "O": {"Al": {"number": 1.257, "median_distance_angstrom": 1.81}, "Hf": {"number": 1.913, "median_distance_angstrom": 2.108}}}, "spectrum": {"note": "Near and below the gap it includes the defect states that so fast a quench leaves.", "photon_energy_ev": [4.8, 5.3, 5.8, 6.3, 6.8, 7.3, 7.8, 8.3, 8.8], "epsilon_2": [0.0, 0.001, 0.047, 0.275, 1.031, 2.156, 3.264, 3.988, 4.054]}, "notes_on_the_results": {"remarks": ["HSE06's highest filled and lowest empty levels at Γ, which may be a defect's, lie 5.69, 5.71, 5.36, 5.40 eV apart in the cells. It puts the six levels on each side of the gap 1.14 eV further apart, on average, than r²SCAN does.", "Tauc's line is fitted to the cells' mean r²SCAN spectrum of independent electrons, raised by that much, where α is 30,000 to 200,000 cm⁻¹. α first reaches 10,000 cm⁻¹ at 5.95 eV and 100,000 cm⁻¹ at 6.65 eV.", "The cells' own indices are 1.919, 1.886, 1.916, 1.956, and those cells' mean density is 6.933 g/cm³."]}, "run_times": ["melt and quench on the learned potential PET-MAD-S 1.6 (with VASP's single points, to correct its pressure), 2 runs (97 atoms): 6,500 to 6,639 s each on 4 vCPUs (AMD EPYC).", "r²SCAN+rVV10 relaxation in VASP, 6 runs (97 to 102 atoms): 228 to 527 s each on 16 vCPUs (AMD EPYC, Intel Xeon).", "r²SCAN response to a field in VASP, 4 runs (97 to 102 atoms): 743 to 1,150 s each on 16 vCPUs (AMD EPYC, Intel Xeon).", "r²SCAN+rVV10 force constants in VASP, 4 runs (97 to 102 atoms): 495 to 874 s each on 16 vCPUs (AMD EPYC).", "r²SCAN+rVV10 elastic constants in VASP, 6 runs (97 to 102 atoms): 650 to 1,090 s each on 16 vCPUs (AMD EPYC, Intel Xeon).", "HSE06 levels in VASP, 4 runs (97 to 102 atoms): 140 to 230 s each on 16 vCPUs (AMD EPYC, Intel Xeon).", "r²SCAN optical spectrum in VASP, 4 runs (97 to 102 atoms): 379 to 470 s each on 16 vCPUs (AMD EPYC, Intel Xeon).", "melt and quench on the learned potential PET-MAD-S 1.6, 4 runs (97 to 102 atoms): 4,944 to 5,666 s each on 4 vCPUs (AMD EPYC, Intel Xeon)."]}